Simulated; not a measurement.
{"formula": "BiScTe3", "space_group": "R3m", "property": "lattice thermal conductivity", "of": {"temperature_K": 300}, "method": {"name": "the phonons' Boltzmann equation with three-phonon, four-phonon and isotope scattering, and wave-like tunnelling between branches, on forces from r²SCAN+rVV10", "program": "The DFT code, phono3py 4.13 and FourPhonon 1.3, with our own scripts for the force constants", "known_error": "In our test of r²SCAN+rVV10 near 300 K on 14 crystals of layers or chains, and none of molecules, it was typically a factor of 1.4 from the measured value, and mostly too high."}, "notes": ["The crystal is taken as perfectly ordered, and any mixing of its elements on one kind of site, as in a solid solution, would usually lower the conductivity, and greatly if their masses differ widely.", "The conductivity is a mean over directions, for the perfect lattice as it is at 0 K, whether or not that survives to this temperature.", "The force constants were fitted to the forces in 166 randomly displaced supercells, with Born charges found by perturbation theory with r²SCAN.", "Across weak bonds the value is the least sure: in three layered crystals, other random supercells moved it by 11 to 24%, and the ratio of the best direction to the worst by up to 37%.", "The strongest bonds set the cubic forces' share, which says little of a loosely held atom.", "The carriers' medians are weighted by the heat that each mode carries, and that of the free path needn't be the product of the other two. These medians follow whichever modes still carry the heat, so more scattering can raise them.", "The carriers' speed along a direction is only its part that way, and the figures that name no direction are of the mean.", "Branches are counted from the lowest at each wavevector.", "The phonons' mesh has 2,601 wavevectors, and a listed mode's share of the heat is that of all its equivalent wavevectors together. The modes nearest Γ also stand for the longer waves that the mesh misses, so their shares, and those of the lowest frequencies, depend on the mesh.", "Tunnelling between branches is in the conductivity, and is left out of the shares of the heat and of the medians.", "The grains' walls are taken to scatter every phonon. The values by axis within one grain have the bulk crystal's tunnelling.", "An element's sites are numbered in the order in which the structure lists them.", "Wavevectors q are in the reciprocal axes of the conventional cell.", "The vibrations are calculated without spin–orbit coupling, which can shift them with such heavy atoms.", "The remaining notes are on the crystal's structure and ground state.", "Without spin–orbit coupling, the gap in r²SCAN+rVV10 of a compound of Pb, Bi or Po can be far wider than the real one, as it is in PbTe and Bi₂Te₃.", "With spin–orbit coupling a gap in r²SCAN+rVV10 is usually too narrow, so it needn't be nearer the real one than the gap without."], "values": {"conductivity_W_per_m_K": 2.3, "conductivity_by_axis_W_per_m_K": {"a": 3.0, "b": 3.0, "c": 0.97}, "isotopically_pure_conductivity_W_per_m_K": 2.4, "conductivity_in_100_nm_grains_W_per_m_K": 1.5, "conductivity_by_axis_within_one_100_nm_grain_W_per_m_K": {"a": 2.1, "b": 2.1, "c": 0.4}, "frequency_below_which_heat_is_carried_in_100_nm_grains_cm-1": {"50%": 41, "90%": 77}, "percent_of_heat_by_the_lowest_three_branches_in_100_nm_grains": 70, "lattice_thermal_diffusivity_mm2_per_s": 1.9, "isochoric_heat_capacity_MJ_per_m3_K": 1.25, "heat_carriers": {"median_free_path_nm": 35, "median_speed_km_per_s": 1.5, "median_lifetime_ps": 22, "percent_of_heat_capacity_that_carries_half_the_heat": 1.3}, "heat_carriers_along_the_best_direction": {"median_speed_km_per_s": 1.1, "median_lifetime_ps": 18, "percent_of_heat_capacity_that_carries_half_the_heat": 1.4}, "heat_carriers_along_the_worst_direction": {"median_speed_km_per_s": 1.1, "median_lifetime_ps": 87, "percent_of_heat_capacity_that_carries_half_the_heat": 0.07}, "frequency_below_which_heat_is_carried_cm-1": {"50%": 31, "90%": 73}, "percent_of_heat_by_frequency_cm-1": {"0 to 10": 7, "10 to 20": 25, "20 to 30": 17, "30 to 40": 15, "40 to 50": 11, "50 to 60": 7, "60 to 70": 7, "70 to 80": 5, "80 to 90": 2, "over 90": 5}, "percent_of_heat_by_branch": {"1": 26, "2": 24, "3": 29, "4": 5, "5": 6, "6": 5, "7 to 15": 5}, "modes_that_carry_the_most_heat": [{"branch": 1, "at": "q = (0, 1/17, 1/3)", "equivalent_wavevectors": 6, "frequency_cm-1": 10, "speed_km_per_s": 1.5, "lifetime_ps": 310, "percent_of_heat": 3.2}, {"branch": 3, "at": "q = (1/17, 0, 0)", "equivalent_wavevectors": 6, "frequency_cm-1": 18, "speed_km_per_s": 3.3, "lifetime_ps": 49, "percent_of_heat": 2.9}, {"branch": 3, "at": "q = (1/17, 0, 1/3)", "equivalent_wavevectors": 6, "frequency_cm-1": 18, "speed_km_per_s": 2.8, "lifetime_ps": 84, "percent_of_heat": 2.9}, {"branch": 3, "at": "q = (0, 0, 1/3)", "equivalent_wavevectors": 2, "frequency_cm-1": 10, "speed_km_per_s": 2.7, "lifetime_ps": 310, "percent_of_heat": 2.7}, {"branch": 1, "at": "q = (1/17, 0, 0)", "equivalent_wavevectors": 6, "frequency_cm-1": 9, "speed_km_per_s": 1.8, "lifetime_ps": 140, "percent_of_heat": 2.6}, {"branch": 2, "at": "q = (0, 1/17, 1/3)", "equivalent_wavevectors": 6, "frequency_cm-1": 10, "speed_km_per_s": 1.6, "lifetime_ps": 190, "percent_of_heat": 2.3}, {"branch": 2, "at": "q = (1/17, 0, 0)", "equivalent_wavevectors": 6, "frequency_cm-1": 11, "speed_km_per_s": 2.0, "lifetime_ps": 78, "percent_of_heat": 1.7}, {"branch": 3, "at": "q = (0, 1/17, 1/3)", "equivalent_wavevectors": 6, "frequency_cm-1": 21, "speed_km_per_s": 3.0, "lifetime_ps": 36, "percent_of_heat": 1.5}], "heat_capacity_weighted_anharmonic_linewidth_percent_of_frequency": 1.8, "cubic_forces_at_classical_thermal_displacements_percent_of_harmonic": 20, "four_phonon_percent_of_heat_carrying_phonons_scattering": 8, "tunnelling_percent_of_conductivity": 2}, "structure": {"cell": {"a": 4.248, "c": 30.965}, "sites": [["Bi", "3a", 0, 0, 0], ["Sc", "3a", 0, 0, 0.2038], ["Te", "3a", 0, 0, 0.3895], ["Te", "3a", 0, 0, 0.5946], ["Te", "3a", 0, 0, 0.8221]], "relaxed_in": "r²SCAN+rVV10", "starting_structure": "a calculated one, made by putting other elements into a structure from the Materials Project or the Crystallography Open Database and relaxing it with the learned potential PET-OMat"}, "ground_state": {"method": "r²SCAN+rVV10", "program": "dft", "energy_above_hull_meV_per_atom": 23, "magnetic_order": "none"}, "notes_on_the_results": {"notes": ["The conductivity would be 10% higher without four-phonon scattering, and 5% lower in the relaxation-time approximation.", "Our own correction for the longest sound waves, which phono3py's mesh samples poorly, gives 9% of the conductivity.", "Tunnelling isn't calculated again for the mean values without four-phonon scattering, with one isotope of each element and in grains, but is held at 0.05 W/(m K).", "By the fitted force constants, the lowest optical mode at Γ is 41 cm⁻¹, moving the atoms mostly perpendicular to c, with 54% of its kinetic energy on Te (33% on Te3 and 12% on Te2) and 38% on Bi; and the lowest mode of the waves that double the cell, at q = (0, 0, 3/2), is 17 cm⁻¹, moving the atoms mostly perpendicular to c, with 50% of its kinetic energy on Te (22% on Te1 and 16% on Te2) and 45% on Bi. Under 40 cm⁻¹ the fit can be off by tens of cm⁻¹, and can hide a weak instability.", "A separate calculation of its harmonic spectrum, by frozen waves, found no imaginary mode at its own wavevectors."]}, "run_times": {"this_property": ["Drawing of randomly displaced supercells: 1 s on 4 vCPUs (AMD EPYC).", "r²SCAN+rVV10 single point, 94 runs: from 10 s (30 atoms, 8 k-points) to 39 s (30 atoms, 2×2×2 k-mesh) on 16 vCPUs, summing to 21 min.", "r²SCAN+rVV10 single point, 76 runs: from 15 s (20 atoms, 2×2×2 k-mesh) to 35 s (25 atoms, 8 k-points) on 4 vCPUs (AMD EPYC), summing to 32 min.", "r²SCAN DFPT permittivity and Born charges with their ground state (5 atoms, 169 k-points, further k-points of its own for the field's response): 39 s on 16 vCPUs (AMD EPYC).", "phono3py and FourPhonon, phonon Boltzmann transport with three-phonon scattering and randomly sampled four-phonon processes, after a fit of force constants to given forces (5 atoms, 2,601 three-phonon q-points): 5.0 min on 16 vCPUs (AMD EPYC).", "Together these used 9.3 vCPU-hours."]}}